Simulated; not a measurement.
{"formula": "RbLiSnAs2", "space_group": "C2/m", "property": "band gap", "method": {"name": "HSE06, without phonons or spin–orbit coupling, but for the values that name the coupling", "program": "dft", "known_error": "In our tests on 27 semiconductors to which it gave under 1 eV, HSE06 missed the measured gap by 0.2 eV on average."}, "notes": ["The change that spin–orbit coupling makes to the gap is from HSE06 made self-consistent with it.", "Coordinates of k are in the reciprocal axes of the conventional cell."], "values": {"band_gap_eV": 0.61, "gap_type": "indirect", "valence_top_at": "zone-boundary point k = (1, 0, −0.5)", "conduction_bottom_at": "Γ", "least_direct_gap_eV": 0.66, "least_direct_gap_at": "Γ", "band_gap_with_spin_orbit_eV": 0.6, "gap_type_with_spin_orbit": "direct, or nearly so", "least_direct_gap_with_spin_orbit_eV": 0.6}, "structure": {"cell": {"a": 13.738, "b": 4.255, "c": 10.016, "beta": 99.52}, "sites": [["Rb", "4i", 0.146, 0, 0.1657], ["Li", "4i", 0.184, 0, 0.5633], ["Sn", "4i", 0.4409, 0, 0.3311], ["As", "4i", 0.1278, 0, 0.8144], ["As", "4i", 0.3724, 0, 0.5644]], "relaxed_in": "r²SCAN+rVV10", "starting_structure": "a calculated one from the Alexandria database"}, "ground_state": {"method": "r²SCAN+rVV10", "program": "dft", "energy_above_hull_meV_per_atom": 1, "band_gap_eV": 0.21, "band_gap_with_spin_orbit_eV": 0.21, "magnetic_order": "none"}, "notes_on_the_results": {"notes": ["The coupling changes the ground state's gap by at most a third, and on average narrows its direct gaps by under a third of the least one, so the bands are taken not to be inverted by it."]}, "run_times": {"this_property": ["HSE06 single point with band energies, 6 runs (10 atoms): from 18 s (16 k-points, bands at 3 k-points) to 46 s (60 k-points, bands at 3 k-points) on 16 vCPUs (Intel Xeon), summing to 3.3 min.", "HSE06+SOC single point with band energies, 2 runs (10 atoms, 36 k-points): 2.1 min (bands at 2 k-points) and 3.1 min (bands at 5 k-points) on 32 vCPUs (Intel Xeon).", "Together these used 3.7 vCPU-hours."]}}